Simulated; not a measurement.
{"formula": "Sr2Mg3ZnSn4", "space_group": "P-4m2", "property": "Mössbauer parameters", "of": {"nucleus": "119Sn"}, "method": {"name": "r²SCAN", "program": "dft", "known_error": "In our tests its isomer shifts missed 27 measured ones by 0.12 mm/s on average, and its splittings were typically a quarter off, and too large for tin(II)."}, "notes": ["The parameters are for atoms at rest. Velocities are for the γ ray of 23.87 keV. The splitting has the sign of eQVzz, for the excited level's tabulated quadrupole moment Q of −132 mb (Stone, IAEA, INDC(NDS)-0833, 2021). A site's number counts its element's sites in the structure's order.", "The isomer shift is against CaSnO₃ or SnO₂, from the density at the nucleus by a straight line that is fitted to the measured shifts of 27 sites. How well it ranks similar crystals hasn't been tested.", "Spin–orbit coupling is left out, which can move the gradients at and beside Sn. In our tests it moved some heavy elements' by next to nothing, and Bi's in Bi₂Se₃ by over half.", "Where the asymmetry is near 1, the signs and Vzz's axis say little."], "structure": {"cell": {"a": 4.738, "c": 12.039}, "sites": [["Sr", "2g", 0, 0.5, 0.2428], ["Mg", "1a", 0, 0, 0], ["Mg", "2g", 0, 0.5, 0.639], ["Zn", "1b", 0.5, 0.5, 0], ["Sn", "1c", 0.5, 0.5, 0.5], ["Sn", "1d", 0, 0, 0.5], ["Sn", "2g", 0, 0.5, 0.8674]], "relaxed_in": "r²SCAN", "starting_structure": "a calculated one from the Alexandria database"}, "values": {"sites": {"Sn1": {"isomer_shift_mm_per_s": 2.24, "quadrupole_splitting_mm_per_s": 1.56, "Vzz_1e21_V_per_m2": -18.8, "asymmetry": 0, "Vzz_axis": "along c"}, "Sn2": {"isomer_shift_mm_per_s": 2.25, "quadrupole_splitting_mm_per_s": 1.68, "Vzz_1e21_V_per_m2": -20.2, "asymmetry": 0, "Vzz_axis": "along c"}, "Sn3": {"isomer_shift_mm_per_s": 1.79, "quadrupole_splitting_mm_per_s": -0.78, "Vzz_1e21_V_per_m2": 8.49, "asymmetry": 0.82, "Vzz_axis": "at right angles to c"}}, "mean_isomer_shift_mm_per_s": 2.02}, "ground_state": {"method": "r²SCAN", "program": "dft", "energy_above_hull_meV_per_atom": 56, "magnetic_order": "none"}, "notes_on_the_results": {"notes": ["By Löwdin's projections, Sn1's valence shell holds 1.62 s and 3.30 p electrons, of which the p orbital along the axis of Vzz holds 1.35 electrons, and the two across it 0.97 each on average; Sn2's valence shell holds 1.62 s and 3.30 p electrons, of which the p orbital along the axis of Vzz holds 1.36 electrons, and the two across it 0.97 each on average; Sn3's valence shell holds 1.53 s and 3.98 p electrons, of which the p orbital along the axis of Vzz holds 1.26 electrons, and the two across it 1.36 each on average. These counts move charge from anions to cations, so they compare only between sites with like neighbours, and to about 0.03 electron. In our tests such counts followed large changes of a gradient, but not always those of about 10%. In a few test crystals an s electron was worth about +3.6 mm/s of shift, and a p electron −0.4."]}, "run_times": {"this_property": ["r²SCAN single point with electric field gradients, 2 runs (10 atoms): 17 s (726 k-points) and 21 s (1,440 k-points) on 16 vCPUs (AMD EPYC).", "r²SCAN single point (10 atoms, 324 k-points): 29 s on 4 vCPUs (AMD EPYC).", "Together these used 12 vCPU-minutes."]}}